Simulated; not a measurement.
{"formula": "C4H4Br2O2", "space_group": "Pbca", "property": "refractive index and optical absorption", "method": {"name": "r²SCAN+rVV10 by independent particles, moved to HSE06's gap, without excitons, local fields, phonons or spin–orbit coupling", "program": "dft", "known_error": "In our tests on three crystals of molecules or rare-gas atoms the refractive index was 6 to 9% too high, partly because their relaxed cells are denser than the measured ones."}, "notes": ["Local fields, which are strong in a molecule or a molecular ion, would lower the index most along its bonds, and can halve the birefringence, though they hardly changed a carbonate's.", "The onsets rest on HSE06's gap, which is too narrow in such crystals, and leave out excitons, which lower a real edge and so take back much of that error, or reverse it. In our two tests, that gap lay 0.3 and 0.4 eV above the measured edge of absorption."], "caution": "The crystal's structure or ground state is in some doubt; see the notes after the results.", "structure": {"cell": {"a": 5.365, "b": 17.079, "c": 6.691}, "sites": [["C", "8c", 0.0574, 0.1114, 0.4717], ["C", "8c", 0.1017, 0.0288, 0.5365], ["H", "8c", 0.0286, 0.1142, 0.3107], ["H", "8c", 0.1082, 0.6344, 0.9534], ["O", "8c", 0.2263, 0.5056, 0.6363], ["Br", "8c", 0.1658, 0.6796, 0.5364]], "relaxed_in": "r²SCAN+rVV10", "starting_structure": "a measured one from the Crystallography Open Database"}, "values": {"refractive_index_at_long_wavelengths": 1.73, "electronic_permittivity": 2.99, "refractive_index_at_589_nm": 1.76, "refractive_index_at_589_nm_by_polarisation": {"along a": 1.83, "along b": 1.77, "along c": 1.67}, "birefringence_at_long_wavelengths": 0.143, "birefringence_at_589_nm": 0.154, "abbe_number": 35, "onset_of_direct_absorption_at_1_per_μm_eV": 3.37, "onset_above_band_gap_eV": 0.1, "onset_of_direct_absorption_at_10_per_μm_eV": 6.27, "direct_absorption_at_589_nm_per_μm": 0, "efficiency_of_an_ideal_solar_cell_0.5_μm_thick_by_direct_absorption_percent": 1.4}, "ground_state": {"method": "r²SCAN+rVV10", "program": "dft", "energy_above_hull_meV_per_atom": 279, "magnetic_order": "none"}, "notes_on_the_results": {"notes": ["Every transition is moved up by 1.33 eV, which makes the least direct gap 3.27 eV, as in HSE06. That is also its band gap.", "The transition across r²SCAN+rVV10's least direct gap, at Γ, is weak: its Kane energy 2|p|²/m is 0.06 eV, as a mean over polarisations (0.18 along a, 0.00 along b and 0.00 along c). No transition at that point up to 3.0 eV higher has a mean Kane energy of 1 eV.", "Some polarisation reaches 1 per μm at 3.29 eV, and at 4.09 eV all of them do, a spread of 0.80 eV. By axis, it is first reached at 3.29 eV along a, 4.09 eV along b and 3.85 eV along c. In between, the strongest absorption falls back to 0.93 per μm, at 3.83 eV.", "Up to 10 eV, the mean ε₂, smoothed by 0.1 eV, has 5 peaks, of which the lowest in energy and the most prominent are 0.51 at 4.9 eV, 0.72 at 6.3 eV, 4.4 at 7.6 eV and 7.8 at 9.9 eV.", "The remaining notes are on the crystal's structure and ground state.", "Its volume ends 8% smaller than in the measured structure from which it began. The calculation leaves out thermal and zero-point expansion.", "In our tests on crystals of molecules, so narrow a gap in r²SCAN+rVV10 was typically 25 to 40% narrower than HSE06's, which may itself be too narrow."]}, "run_times": {"this_property": ["HSE06 single point with band energies (48 atoms, 18 k-points, bands at 6 k-points): 64 s on 32 vCPUs (Intel Xeon).", "r²SCAN+rVV10 single point with independent-particle optics (48 atoms, 32 k-points, 16-point k-mesh for the optics, 227 bands, k·p interpolation between the k-points): 23 s on 16 vCPUs (AMD EPYC).", "r²SCAN+rVV10 single point with independent-particle optics (48 atoms, 32 k-points, 1 k-point for the optics, 66 empty bands): 46 s on 16 vCPUs (Intel Xeon).", "Together these used 53 vCPU-minutes."]}}